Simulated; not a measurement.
{"formula": "TiNb2Mn", "space_group": "I4/mmm", "property": "optical response and colour of a metal", "method": {"name": "r²SCAN", "program": "dft", "known_error": "In our tests on 21 metals, its reflectance near 633 nm missed the measured one by 4 percentage points in the median, but by 19 to 28 in copper, TiN and AuAl₂, and in an earlier test by 38 in VN."}, "notes": ["The spectrum is that of independent particles, without local fields or spin–orbit coupling. The free electrons' damping isn't calculated, but taken as 0.1 eV. The transitions between bands are smeared by 0.1 eV, and their lifetimes, which would smooth peaks and dips, are left out.", "A reflectance is a flat surface's at normal incidence, and the colour is that of its mirror reflection in daylight. They and ε are means over polarisations. The film is free-standing and has that mean ε, and the sunlight is AM1.5G. The sphere is far smaller than the wavelength, and a value for a range is a mean over photon energy.", "The lowest plasmon is taken as the first energy at which ε₁ rises through zero with an ε₂ under 2, or under 5 if that zero is sharp. The strongest peak of energy loss can lie far higher. Over 8 eV ε₁ often grazes zero, so the plasmon can be many eV wide, and another zero could have counted. Its energy hasn't been tested against measurement."], "values": {"unscreened_plasma_energy_of_free_electrons_eV": 5.05, "least_unscreened_plasma_energy_over_polarisations_eV": 3.79, "polarisation_of_plasmon_and_onset": "across c", "lowest_plasmon_eV": 10.44, "interband_onset_eV": null, "reflectance_percent": {"450 nm": 60, "550 nm": 59, "633 nm": 60, "650 nm": 61}, "permittivity_at_633_nm": {"ε1": -0.75, "ε2": 30}, "interband_ε2": {"0.5 eV": 66, "0.75 eV": 51, "1 eV": 50, "1.25 eV": 40, "1.5 eV": 34, "2 eV": 29, "3 eV": 24, "5 eV": 13}, "plasmonic_quality_−ε1/ε2_at_633_nm": 0.02, "colour_CIELAB": {"L*": 81, "a*": 1, "b*": 0, "C*": 1}, "sunlight_absorbed_by_an_opaque_piece_percent": 36, "daylight_through_a_10_nm_film_percent": 15, "width_of_hyperbolic_range_eV": 0.0, "absorption_of_a_small_sphere_in_water_um2_per_um3": {"400 to 700 nm": 9.6, "700 to 1350 nm": 3.7}, "mean_interband_ε2_from_800_to_2500_nm": 47}, "structure": {"cell": {"a": 4.327, "c": 13.447}, "sites": [["Ti", "4e", 0, 0, 0.1439], ["Nb", "4c", 0, 0.5, 0], ["Nb", "4e", 0, 0, 0.3619], ["Mn", "4d", 0, 0.5, 0.25]], "relaxed_in": "r²SCAN", "starting_structure": "a calculated one from the Alexandria database"}, "ground_state": {"method": "r²SCAN", "program": "dft", "energy_above_hull_meV_per_atom": 87, "magnetic_order": "none"}, "notes_on_the_results": {"notes": ["The free electrons' plasma energy is 5.05 eV (5.6 across c and 3.8 along c). The plasmon is given for light polarised across c, where the crystal conducts best. That polarisation's ε₁ first rises through zero at 2.04 eV, but with an ε₂ of 27 that is too damped to count as a plasmon. The lowest zero that is sharp, or has little loss, is the plasmon at 10.44 eV.", "For light polarised across c, the ε₂ of the transitions between bands is already over 1 at 0.3 eV, the lowest energy that is looked at, so no onset is given. A clear window, in which it stays under 1 just above the plasmon, is looked for only where the plasmon lies under 5 eV.", "At 633 nm, depending on the polarisation, it reflects 59% across c and 63% along c, a contrast of 4 points.", "The absorption of a small sphere of it in water has no strong, clear peak between 0.5 and 5 eV, but rises to 34 μm² per μm³ by 5 eV. The sphere's plasmon needs ε₁ near −3.5 and a small ε₂.", "From 1.16 eV to 1.89 eV, ε₁ is negative for one polarisation and positive for another, and that is the widest of several such stretches. But to count as hyperbolic it has to be larger in size than ε₂ in both, and no such range is 0.05 eV wide. Within that stretch it comes nearest at 1.37 eV, where ε is −10 + 36i across c and 8.2 + 40i along c."]}, "run_times": {"this_property": ["r²SCAN single point with independent-particle optics (8 atoms, 512 k-points, 135 bands, k·p interpolation between the k-points): 92 s on 4 vCPUs (AMD EPYC)."]}}